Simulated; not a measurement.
{"formula": "SiO2", "space_group": "I-42d", "property": "point defect", "of": {"defect": "B on Si's site"}, "method": {"name": "HSE06 supercell at one k-point, with the atoms held where r²SCAN left them after a search in PBEsol, and corrected for its size", "program": "VASP 6.6.1, with our DFT code for the band gap and the permittivities, and pydefect 0.10.1 for the correction", "known_error": "Only two deep acceptors' levels were checked, which were 0.06 and 0.13 eV deeper than measured; it binds localised holes less deeply than our study in r²SCAN, by up to 2 eV in the widest gaps."}, "notes": ["Charges from +1 to −1 were calculated, in a supercell of 48 atoms whose images lie 9.9 Å apart. There, at one mean-value k-point, away from Γ, VASP relaxed eight defect structures with PBEsol, and then, with r²SCAN, the best at each charge that the defect held. A relaxation stops, often at its first step in the second functional, once it is predicted to gain under 4 meV more in the first or 8 meV in the second, and that gain is counted. One that runs out of steps may have up to 50 meV left. The size correction (after Kumagai and Oba) uses a static permittivity of 3.7 to 3.9 by axis.", "Each charge's spin was chosen in PBEsol, at a k-point that splits degenerate levels, so a higher one may be the true one. Only the nearest neighbours are listed, so longer bonds may be left out.", "The remaining notes are on the crystal's structure and ground state.", "A real form can lie above another if it is made at high pressure or temperature. DFT can also misrank two forms, as r²SCAN puts rutile above anatase, and hcp Co above bcc.", "The gap in r²SCAN is typically 20 to 30% too narrow, by our tests."], "caution": "Some of these results are doubtful; see the notes after them.", "structure": {"cell": {"a": 4.951, "c": 7.315}, "sites": [["Si", "4a", 0, 0, 0], ["O", "8d", 0.0972, 0.25, 0.125]], "relaxed_in": "r²SCAN", "starting_structure": "a calculated one from the Materials Project"}, "values": {"host_band_gap_eV": 7.71, "stable_charges": [1, 0, -1], "further_charges_may_be_stable": true, "transition_levels": [{"charges": "+1/0", "above_valence_band_eV": 0.12, "below_conduction_band_eV": 7.59}, {"charges": "0/-1", "above_valence_band_eV": 2.07, "below_conduction_band_eV": 5.63}]}, "ground_state": {"method": "r²SCAN", "program": "our DFT code", "energy_above_hull_meV_per_atom": 6, "magnetic_order": "none"}, "notes_on_the_results": {"notes": ["VASP then ran HSE06 on three of the defect's structures and on the perfect cell, with the atoms held. Those are the states that were stable in r²SCAN or might become so, and the hybrid hasn't tested any other charge. The valence-band top is the perfect cell's highest level, moved by r²SCAN's step from its k-point to the true top, and the gap of 7.7 eV is HSE06's by our DFT code.", "As the Fermi level rises through the gap, the defect's charge goes from +1 to 0, then −1. (+1/0) lies 0.12 eV above the valence-band top and 7.59 eV below the conduction-band bottom. (0/−1) lies 2.07 eV above the valence-band top and 5.63 eV below the conduction-band bottom.", "Counting from the valence-band top, the study from r²SCAN's energies, in the same gap, has (0/−1) at 3.38 eV. That study's energy at a charge of 0 isn't plain r²SCAN's, whose self-interaction tends to spread a carrier. The trapped hole's energy is taken from its orbital, as calculated in the same structure without that carrier.", "At a charge of −1, it has 4 O at 1.47 Å, where Si had 4 O at 1.61 Å. At a charge of 0, with one unpaired electron and 62% of the atoms' spin on one O, it has 4 O at 1.41 to 1.60 Å, where Si had 4 O at 1.61 Å. At a charge of +1, with two unpaired electrons and 69% of the atoms' spin on four O, it has 4 O at 1.45 Å, where Si had 4 O at 1.61 Å.", "At a charge of +1, HSE06 leaves a force of 1.3 eV/Å, net of any in the perfect cell, on an atom, so that state might gain up to some tenths of an eV by relaxing. With self-interaction taken out, the study in r²SCAN traps a hole 3.38 eV from the valence-band top, at a charge of 0. Methods can differ by half an eV or more on such a carrier, even on one structure.", "No starting structure put a second hole into the first one's distortion, so a state with two may lie lower than any here, which would deepen its level or add one.", "In the study in r²SCAN, the last hole at a charge of +1 is bound hardly more deeply, if at all, than one that traps itself in the perfect crystal, which gains 0.85 eV with its self-interaction avoided. So it may belong or pass to the host, and that charge may not be stable. HSE06 often makes so wide a gap too narrow, by a few tenths of an eV or, in the widest, by over 2 eV, so levels may lie further from one edge or both than is given, and one just inside the true gap may be missed.", "The remaining notes are on the crystal's structure and ground state.", "The crystal lies 6 meV per atom above another structure of this formula, a measured one (COD 9005017) in space group P3_221."]}, "run_times": {"this_property": ["Our DFT code, r²SCAN single point (6 atoms, 5×5×5 k-mesh): 5 s on 4 vCPUs (AMD EPYC).", "Our DFT code, HSE06 single point (6 atoms, 75 k-points): 6 s on 16 vCPUs (AMD EPYC).", "Our DFT code, r²SCAN single point with band energies (6 atoms, 6×6×6 k-mesh, bands at 4 k-points): 5 s on 4 vCPUs (AMD EPYC).", "Our DFT code, r²SCAN DFPT Γ-point phonons, permittivity and Born charges with their ground state (6 atoms, 5×5×5 k-mesh, further k-points of its own for the field's response): 15 s on 4 vCPUs (AMD EPYC).", "pydefect, finite-size charge corrections, 16 runs: 2 to 4 s each on 4 vCPUs, summing to 38 s.", "Its runs, timed or not, include those on the perfect crystal, and the semilocal search for the defect's structures."]}}